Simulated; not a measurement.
{"formula": "SrGd2O4", "space_group": "Fd-3m", "property": "magnetic ordering temperature, exchange couplings and magnons", "method": {"name": "r²SCAN fit to collinear orders' energies, with a classical Monte Carlo", "program": "The DFT code and UppASD 6.0.2", "known_error": "Our tests had too few crystals with such spins to give its error."}, "notes": ["The couplings are from the energies of collinear orders, with the relaxed crystal held. 10 runs were made, in cells of up to 28 atoms. The k-meshes have 25 to 64 points.", "The Curie–Weiss temperature is much rougher than an ordering temperature, and can have the wrong sign where couplings compete.", "A coupling's neighbours are the number of such pairs that an atom of its first site has, on average.", "With the same couplings, quantum spins S would have mean-field and Curie–Weiss temperatures (S + 1)/S times as large as these classical ones.", "The model leaves out the spins' dipolar energy, which matters where they order at a few kelvin.", "The remaining notes are on the crystal's structure and ground state.", "The gap in r²SCAN is typically 20 to 30% too narrow, by our tests.", "r²SCAN can choose the wrong magnetic order, or give one to a crystal that really has none."], "caution": "Some of these results are doubtful; see the notes after them.", "structure": {"origin_choice": 2, "cell": {"a": 9.913}, "sites": [["Sr", "8a", 0.125, 0.125, 0.125], ["Gd", "16d", 0.5, 0.5, 0.5], ["O", "32e", 0.2661, 0.2661, 0.2661]], "relaxed_in": "r²SCAN", "starting_structure": "a guess, made by putting other elements into a known structure and scaling its cell"}, "values": {"neel_temperature_K": 0.56, "mean_field_temperature_K": 8.6, "curie_weiss_temperature_K": -25, "model_keeps_the_order": true, "magnon_bandwidth_meV": 1.2, "mean_spins_with_what_they_induce_μB": {"Gd": 7.0}, "chief_couplings": [{"pair": "Gd–Gd", "distance_Å": 3.5, "neighbours": 6, "spins": "67% opposed", "J_meV": -1.07}, {"pair": "Gd–Gd", "distance_Å": 6.07, "neighbours": 12, "spins": "67% opposed", "J_meV": 0.0}, {"pair": "Gd–Gd", "distance_Å": 7.01, "neighbours": 6, "spins": "parallel", "J_meV": 0.01}]}, "measured": ["Measured on SrGd2O4 (orthorhombic, Pnma): Curie-Weiss temperature -6 K.", "Measured on SrGd2O4 (orthorhombic, Pnma): Néel temperature 2.8 K."], "ground_state": {"method": "r²SCAN", "program": "dft", "energy_above_hull_meV_per_atom": 26, "magnetic_order": "antiferromagnetic"}, "notes_on_the_results": {"notes": ["They are fitted to E = −Σ J e·e over pairs of unit vectors, so a positive J favours parallel spins. There are 4 couplings, out to 7.0 Å, which take in those of longer bonds. Of the couplings, 1 is too small to tell from none, and taken as none. The fit misses the energies by 0.00 meV per spin, where those energies span 4.3 meV per spin.", "All of one atom's couplings add up to: Gd +2.21 meV. In such a sum each counts as positive where it favours this order. In the model, parallel spins lie 4.3 meV per spin above this order, with the structure held.", "In the model this order is stable against every small turn, so no spiral, canting or other order lies lower.", "Couplings that oppose this order cancel 49% of those that favour it. The Monte Carlo's figure is sensitive to errors in that share.", "The magnons are from linear spin-wave theory without anisotropy, and a softer mode lies below the long waves, so no speed is given for them.", "The remaining notes are on the crystal's structure and ground state.", "The crystal lies 26 meV per atom above another structure of this formula, a measured one (COD 1532402) in space group Pnma."]}, "run_times": {"this_property": ["r²SCAN single point, 8 runs (spin-polarised): from 11 s (14 atoms, 4×4×4 k-mesh) to 38 s (28 atoms, 36 k-points) on 4 vCPUs (AMD EPYC), summing to 3.2 min.", "r²SCAN single point, 2 runs (28 atoms, 25 k-points, spin-polarised): 12 to 15 s each on 16 vCPUs (AMD EPYC).", "UppASD, classical Heisenberg Monte Carlo temperature scan with the model's ground state and spin waves (4 spins and 48 couplings per cell, supercells of some thousands of spins): 33 s on 16 vCPUs (AMD EPYC).", "Together these used 29 vCPU-minutes."]}}